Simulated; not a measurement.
{"formula": "K3Ce(PO4)2", "space_group": "P2_1/m", "property": "Bader charges", "method": {"name": "r²SCAN+U (U = 1 eV on Ce), with Bader's analysis of the density", "program": "our DFT code", "known_error": "In our tests on over 100 crystals, our DFT code's and VASP's mean charges of an element differed by 0.01 e in the median, and by about 0.3 e at most, in perchlorates, where our DFT code's match a calculation with all the electrons."}, "notes": ["A Bader charge is not an oxidation state: in a salt it's usually smaller, and in an alloy it also counts how the atoms share the space.", "Our own script averages the atoms' charges, and gives any maximum of the density on a bond between two like atoms of a non-metal or metalloid to those atoms.", "The remaining notes are on the crystal's structure and ground state.", "In our tests on UO₂, CeO₂ and CeF₃, the gap in r²SCAN+U was about 1 to 3 eV too narrow (against the measured gaps in Chen and Kaltsoyannis, J. Phys. Chem. C 126, 11426, 2022; Lukens et al., Chemical Science, 2023; and Itoh et al., Journal of Luminescence, 2009).", "r²SCAN+U can choose the wrong magnetic order, or give one to a crystal that really has none."], "caution": "The crystal's structure or ground state is in some doubt; see the notes after the results.", "structure": {"cell": {"a": 7.457, "b": 5.662, "c": 9.615, "beta": 90.85}, "sites": [["K", "2e", 0.0089, 0.25, 0.1907], ["K", "2e", 0.3, 0.25, 0.9165], ["K", "2e", 0.8615, 0.25, 0.5939], ["Ce", "2e", 0.5086, 0.25, 0.2912], ["P", "2e", 0.3006, 0.25, 0.5743], ["P", "2e", 0.7382, 0.25, 0.9145], ["O", "2e", 0.2148, 0.25, 0.4268], ["O", "2e", 0.5059, 0.25, 0.5572], ["O", "2e", 0.6809, 0.25, 0.0687], ["O", "2e", 0.9415, 0.25, 0.901], ["O", "4f", 0.2423, 0.0271, 0.6546], ["O", "4f", 0.3414, 0.5275, 0.1578]], "relaxed_in": "r²SCAN+U (U = 1 eV on Ce)", "starting_structure": "a measured one from the Crystallography Open Database"}, "values": {"mean_charges_e": {"K": 0.87, "Ce": 2.27, "P": 3.85, "O": -1.57}, "mean_basin_volumes_Å3": {"K": 18.2, "Ce": 17.4, "P": 2.8, "O": 15.7}}, "ground_state": {"method": "r²SCAN+U", "program": "our DFT code", "energy_above_hull_meV_per_atom": 0, "magnetic_order": "ferromagnetic", "kind_of_order_is_decided_in_this_method": false}, "notes_on_the_results": {"notes": ["The remaining notes are on the crystal's structure and ground state.", "The magnetic order is undecided, since the lowest states are too close to rank with confidence."]}, "run_times": {"this_property": ["Our DFT code, r²SCAN+U single point with Bader charges (28 atoms, 90 k-points, spin-polarised): 56 s on 16 vCPUs (AMD EPYC)."]}}